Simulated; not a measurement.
{"material": "amorphous SiO₂/largely crystalline HfO₂ with an oxide layer of 75% Ti and 25% Tb", "family": "dipole layers between amorphous silica and largely crystalline hafnia", "design": {"dopant": "Tb", "codopant": "Ti", "share": 75}, "added_cations_1e14_per_cm2": {"Tb": 1.81, "Ti": 5.44}, "method": "Learned potentials made this structure. NEP89 quenched the two films, and PET-MAD relaxed them, and then, with every mass set to 25 u, melted the middle of the stack at 5000 K, held it at 3200 K for 4.5 ps, cooled it to 1400 K in 9 ps and then to 100 K, and relaxed it. r²SCAN in our DFT code at 500 eV (PAW, Γ point, dipole correction) then relaxed it for up to 12 steps, towards 0.12 eV/Å. Atoms tagged 0 stayed where the potentials put them, and those tagged 2 moved as one body. The undoped stacks' and crystalline oxides' values were calculated beforehand in our DFT code, with the same PAW files. A threshold shift is the vacuum step of a blank, which is the same stack with a layer of HfO₂, less this stack's. The learned potential is poor for open 4f shells, so it melted Y in place of Tb, and only the DFT relaxation tells the two apart. There Tb is trivalent, with its 4f electrons held in the core, so their levels are left out of the gap.", "check_against_measurements": "This method missed its check: for six elements, differences between mean shifts were 0.32 V off, where 0.25 was allowed and predicting no change gives 0.44. That supports a large change's direction, and not its size. The other quantities are unchecked. No measured shift was compared for Tb. Measured with Ti alone, in other stacks: about +0.25 V for 1 nm of its oxide (Maeng et al., Applied Physics Letters 96, 082905, 2010).", "limits": "There is no silicon channel, gate metal or fixed charge, and the layer was put at the interface by hand. The potentials have no explicit long-range electrostatics. PET-MAD's energies favour large dipoles more than r²SCAN's do, so it probably exaggerates differences between layers. The slab's free faces can set its gap. The melt's height is fixed by an assumed volume for each oxide, which the added thickness mostly repeats.", "note": "This is one small glass. Its step scatters from glass to glass by 0.6 to 1.2 V, depending on the layer, so only the mean of many is a prediction. A state's shares are as our DFT code divides it among the atoms, and another division would give other shares.", "caution": "Some of these results are doubtful; see the notes after them.", "zero_of_the_shifts": "The blank only adds HfO₂ to HfO₂, which should shift nothing, yet its vacuum step lies 0.26 ± 0.05 V from that of the stack with no layer, for an unknown cause. So the zero of these shifts is unsure by about that much, and those from the blank were mostly more negative than the measured ones. This layer's mean shift is negative from the blank and positive from the stack with no layer, so the calculation doesn't show which way it moves a threshold.", "threshold_shift_of_all_cells_V": {"mean": -0.127, "standard_error": 0.06, "cells": 128, "mean_from_the_stack_with_no_layer": 0.138}, "r2SCAN": {"vacuum_step_hafnia_less_silica_eV": -1.153, "slab_gap_eV": 2.93, "highest_filled_state_shares": {"O": 0.95, "Si": 0.0, "Hf": 0.05, "Ti": 0.0, "Tb": 0.0}, "lowest_empty_state_shares": {"O": 0.22, "Si": 0.0, "Hf": 0.02, "Ti": 0.76, "Tb": 0.0}, "threshold_shift_V": 0.269, "largest_force_left_eV_per_angstrom": 0.114, "dopants": {"Tb": {"effective_coordination_number": 4.15, "oxygen_bond_angstrom": 2.222, "share_of_its_oxygens_on_Si": 0.33, "share_of_its_oxygens_on_Hf": 0.56}, "Ti": {"effective_coordination_number": 4.15, "oxygen_bond_angstrom": 1.858, "share_of_its_oxygens_on_Si": 0.48, "share_of_its_oxygens_on_Hf": 0.39}}, "Si_O_Si_bridges": 38, "oxygens_on_one_Si": 20, "O_O_bonds": 0}, "structure_from_the_learned_potentials": {"cell_angstrom": [10.5, 10.5, 29.0], "elements": "O Si O O O O Si O O O Si O O Si O O Si Si Si O O Si O O O Si Si O Si O O O Si O O Si Si O O Si O Si O Si O O O O Si Si O O Si O O Si O O Si O O O O O O O Si O O O Si O O O Hf O O O O O Hf O O Hf O O Hf O O O Hf O O O Hf O O O Hf O Hf O O O O O O O O O O O Hf O O Hf Hf Hf O O Hf O O Hf Hf Hf Hf Hf Hf Hf O O O Hf Hf Hf O O O O O O Hf O Ti O O O O O O Ti O O Tb Ti Ti Tb O O Ti O O O O O Ti", "tags": "01001000101100110111010010110011010010011000100000010010000101110110111111221222111211221221211221211122211212222211212222212122211111112111121211111111111111111111111", "positions_angstrom": [[7.891, 5.193, 6.42], [9.295, 2.125, 10.679], [6.822, 0.282, 8.15], [1.609, 0.13, 8.1], [2.279, 3.519, 11.876], [0.536, 1.276, 5.979], [8.693, 3.921, 7.084], [8.406, 7.182, 8.121], [3.318, 9.952, 11.903], [0.491, 7.145, 8.013], [8.642, 4.858, 10.111], [7.899, 1.697, 9.956], [2.058, 3.404, 5.47], [9.74, 7.282, 9.06], [9.696, 6.063, 10.112], [6.887, 8.903, 10.169], [4.563, 2.6, 8.358], [3.234, 10.038, 10.265], [7.508, 2.72, 15.796], [7.173, 5.328, 10.506], [5.439, 8.671, 7.853], [10.006, 8.205, 11.715], [3.94, 5.146, 5.331], [1.858, 6.798, 5.74], [7.193, 1.108, 15.661], [4.308, 0.776, 6.03], [2.931, 8.972, 17.347], [2.229, 0.908, 10.148], [6.03, 9.64, 9.004], [7.02, 7.79, 5.947], [6.923, 9.83, 12.7], [4.37, 1.905, 12.203], [7.302, 1.797, 8.416], [10.049, 8.531, 10.087], [4.41, 7.724, 5.585], [0.564, 7.515, 6.417], [7.023, 8.534, 11.764], [9.622, 7.086, 5.789], [4.414, 2.258, 5.281], [3.818, 3.198, 11.402], [8.379, 8.776, 14.895], [1.221, 1.483, 8.902], [6.127, 2.892, 8.456], [3.434, 6.524, 6.067], [0.281, 4.341, 12.998], [3.928, 3.719, 7.404], [5.436, 10.142, 5.672], [4.317, 1.161, 7.622], [8.194, 6.815, 6.541], [3.628, 3.622, 5.815], [8.135, 2.38, 7.132], [2.907, 7.673, 16.306], [0.884, 2.815, 6.399], [3.536, 6.479, 7.677], [10.272, 1.755, 9.445], [1.424, 10.497, 6.478], [8.848, 4.271, 8.645], [2.868, 0.084, 5.742], [5.616, 8.594, 6.236], [9.117, 3.682, 11.083], [0.703, 9.109, 6.16], [5.949, 7.382, 12.263], [2.884, 8.568, 9.582], [4.768, 10.336, 9.784], [10.112, 3.799, 6.311], [3.947, 2.899, 9.816], [3.269, 6.951, 9.319], [1.507, 2.741, 7.915], [4.818, 6.72, 9.815], [8.456, 7.822, 11.988], [3.672, 0.643, 12.966], [2.408, 6.093, 10.429], [6.016, 8.765, 16.08], [6.603, 8.548, 19.464], [10.065, 0.609, 22.189], [8.318, 9.992, 21.903], [0.492, 3.61, 19.266], [6.566, 9.67, 23.714], [8.316, 7.269, 21.71], [8.313, 2.019, 21.703], [9.531, 4.151, 14.612], [0.284, 2.405, 14.604], [8.302, 5.833, 15.08], [4.815, 8.523, 23.292], [9.975, 6.038, 19.991], [3.279, 5.146, 16.081], [1.314, 8.525, 23.295], [1.314, 4.746, 21.905], [4.672, 4.526, 11.826], [4.814, 9.993, 21.9], [8.314, 3.27, 23.289], [8.501, 8.515, 17.585], [8.316, 4.744, 21.903], [0.964, 6.182, 17.841], [8.36, 7.358, 19.478], [3.066, 1.978, 23.659], [3.07, 7.229, 23.668], [5.344, 3.579, 19.321], [6.565, 5.858, 22.194], [2.922, 2.369, 18.157], [9.997, 4.627, 17.97], [10.004, 8.574, 19.636], [4.813, 4.745, 21.904], [6.562, 7.23, 23.662], [6.564, 1.978, 23.657], [8.94, 3.246, 16.51], [5.335, 0.76, 17.77], [4.811, 7.27, 21.708], [3.06, 6.509, 19.967], [4.813, 2.019, 21.703], [10.061, 1.976, 23.662], [1.314, 9.994, 21.902], [3.064, 0.609, 22.188], [1.312, 7.272, 21.713], [10.066, 0.813, 20.029], [8.289, 1.789, 19.64], [8.316, 8.522, 23.293], [6.543, 9.778, 17.864], [3.064, 9.671, 23.715], [1.311, 2.021, 21.705], [4.813, 3.27, 23.289], [10.066, 9.669, 23.718], [10.062, 7.227, 23.671], [1.155, 7.22, 19.531], [10.064, 5.86, 22.197], [1.434, 1.922, 19.472], [1.313, 3.272, 23.291], [6.567, 0.607, 22.187], [3.064, 5.86, 22.196], [6.488, 10.101, 14.603], [8.395, 6.036, 17.792], [1.576, 8.88, 18.292], [6.542, 0.939, 20.069], [6.572, 4.608, 18.306], [4.923, 7.231, 19.551], [4.597, 1.767, 19.272], [6.564, 4.418, 23.717], [5.391, 6.241, 17.79], [2.313, 1.263, 13.666], [0.6, 1.177, 17.821], [4.235, 8.717, 18.328], [10.064, 4.417, 23.719], [10.082, 9.958, 18.076], [3.063, 4.418, 23.719], [0.922, 2.441, 12.933], [10.418, 9.367, 12.792], [4.656, 0.107, 14.122], [0.423, 4.695, 16.039], [10.478, 7.452, 15.48], [6.646, 6.038, 20.024], [2.965, 10.294, 16.502], [1.606, 5.61, 12.245], [8.257, 3.649, 18.989], [8.268, 0.451, 18.11], [1.884, 1.518, 16.122], [5.617, 5.931, 11.163], [10.156, 9.092, 14.605], [4.789, 6.706, 15.842], [0.094, 10.155, 15.951], [6.378, 3.588, 16.579], [1.803, 6.004, 15.884], [0.445, 6.974, 12.16], [7.833, 3.185, 14.272], [2.222, 6.038, 13.878], [10.073, 1.584, 11.995], [3.04, 0.778, 20.143], [8.742, 7.229, 16.06]]}, "structure_after_r2SCAN": {"cell_angstrom": [10.5, 10.5, 29.0], "elements": "O Si O O O O Si O O O Si O O Si O O Si Si Si O O Si O O O Si Si O Si O O O Si O O Si Si O O Si O Si O Si O O O O Si Si O O Si O O Si O O Si O O O O O O O Si O O O Si O O O Hf O O O O O Hf O O Hf O O Hf O O O Hf O O O Hf O O O Hf O Hf O O O O O O O O O O O Hf O O Hf Hf Hf O O Hf O O Hf Hf Hf Hf Hf Hf Hf O O O Hf Hf Hf O O O O O O Hf O Ti O O O O O O Ti O O Tb Ti Ti Tb O O Ti O O O O O Ti", "tags": "01001000101100110111010010110011010010011000100000010010000101110110111111221222111211221221211221211122211212222211212222212122211111112111121211111111111111111111111", "positions_angstrom": [[7.891, 5.193, 6.42], [9.266, 2.165, 10.665], [6.822, 0.282, 8.15], [1.609, 0.13, 8.1], [2.364, 3.607, 11.841], [0.536, 1.276, 5.979], [8.693, 3.921, 7.084], [8.406, 7.182, 8.121], [3.299, 9.938, 11.866], [0.491, 7.145, 8.013], [8.633, 4.903, 10.085], [7.9, 1.673, 9.943], [2.058, 3.404, 5.47], [9.74, 7.282, 9.06], [9.736, 6.068, 10.12], [6.91, 8.844, 10.1], [4.563, 2.6, 8.358], [3.226, 10.046, 10.235], [7.485, 2.897, 15.428], [7.182, 5.482, 10.392], [5.439, 8.671, 7.853], [10.044, 8.324, 11.611], [3.94, 5.146, 5.331], [1.858, 6.798, 5.74], [7.216, 1.286, 15.343], [4.308, 0.776, 6.03], [2.954, 9.105, 17.039], [2.238, 0.924, 10.135], [6.03, 9.64, 9.004], [7.02, 7.79, 5.947], [6.924, 9.929, 12.502], [4.416, 1.915, 12.122], [7.302, 1.797, 8.416], [10.025, 8.592, 9.987], [4.41, 7.724, 5.585], [0.564, 7.515, 6.417], [7.068, 8.56, 11.699], [9.622, 7.086, 5.789], [4.414, 2.258, 5.281], [3.88, 3.239, 11.37], [8.415, 8.982, 14.639], [1.221, 1.483, 8.902], [6.127, 2.892, 8.456], [3.434, 6.524, 6.067], [0.288, 4.501, 12.726], [3.928, 3.719, 7.404], [5.436, 10.142, 5.672], [4.317, 1.161, 7.622], [8.194, 6.815, 6.541], [3.628, 3.622, 5.815], [8.135, 2.38, 7.132], [2.928, 7.816, 15.989], [0.884, 2.815, 6.399], [3.536, 6.479, 7.677], [10.282, 1.806, 9.454], [1.424, 10.497, 6.478], [8.848, 4.271, 8.645], [2.868, 0.084, 5.742], [5.616, 8.594, 6.236], [8.984, 3.707, 11.072], [0.703, 9.109, 6.16], [6.007, 7.421, 12.278], [2.851, 8.6, 9.527], [4.776, 10.328, 9.791], [10.112, 3.799, 6.311], [3.935, 2.925, 9.792], [3.263, 6.995, 9.269], [1.507, 2.741, 7.915], [4.794, 6.826, 9.83], [8.515, 7.883, 11.941], [3.672, 0.672, 12.871], [2.388, 6.102, 10.318], [6.074, 8.839, 15.835], [6.6, 8.639, 19.167], [10.06, 0.695, 21.82], [8.312, 10.079, 21.533], [0.524, 3.749, 18.894], [6.56, 9.757, 23.344], [8.311, 7.356, 21.341], [8.307, 2.106, 21.333], [9.492, 4.371, 14.293], [0.368, 2.661, 14.441], [8.276, 6.035, 14.713], [4.809, 8.61, 22.922], [9.974, 6.144, 19.616], [3.245, 5.235, 15.907], [1.308, 8.611, 22.925], [1.308, 4.833, 21.535], [4.773, 4.546, 11.769], [4.809, 10.08, 21.53], [8.308, 3.357, 22.919], [8.502, 8.662, 17.306], [8.31, 4.831, 21.533], [0.998, 6.322, 17.529], [8.358, 7.481, 19.14], [3.06, 2.064, 23.289], [3.064, 7.316, 23.298], [5.449, 3.641, 18.968], [6.559, 5.944, 21.824], [2.964, 2.562, 17.873], [9.988, 4.788, 17.662], [10.009, 8.697, 19.325], [4.807, 4.832, 21.534], [6.556, 7.316, 23.292], [6.558, 2.065, 23.287], [8.897, 3.439, 16.153], [5.347, 0.888, 17.409], [4.805, 7.357, 21.338], [3.059, 6.612, 19.607], [4.807, 2.106, 21.333], [10.055, 2.063, 23.292], [1.308, 10.081, 21.532], [3.058, 0.695, 21.818], [1.306, 7.359, 21.343], [10.055, 0.947, 19.673], [8.278, 1.924, 19.278], [8.31, 8.609, 22.924], [6.562, 9.908, 17.609], [3.058, 9.757, 23.345], [1.305, 2.108, 21.335], [4.808, 3.357, 22.919], [10.061, 9.756, 23.348], [10.056, 7.314, 23.301], [1.165, 7.363, 19.201], [10.058, 5.947, 21.827], [1.449, 2.067, 19.154], [1.307, 3.359, 22.921], [6.561, 0.694, 21.817], [3.058, 5.947, 21.826], [6.523, 10.221, 14.399], [8.378, 6.184, 17.433], [1.594, 9.0, 17.976], [6.557, 0.985, 19.692], [6.588, 4.739, 17.925], [4.92, 7.321, 19.181], [4.618, 1.865, 18.931], [6.558, 4.505, 23.347], [5.387, 6.356, 17.415], [2.312, 1.332, 13.511], [0.66, 1.301, 17.518], [4.25, 8.85, 18.026], [10.058, 4.504, 23.349], [10.098, 10.102, 17.78], [3.057, 4.505, 23.349], [0.963, 2.561, 12.792], [10.444, 9.575, 12.564], [4.657, 0.141, 14.011], [0.357, 4.912, 15.731], [10.454, 7.619, 15.24], [6.646, 6.127, 19.655], [2.973, 10.442, 16.229], [1.646, 5.725, 12.104], [8.278, 3.781, 18.628], [8.29, 0.603, 17.755], [2.014, 1.757, 15.89], [5.643, 6.004, 11.125], [10.207, 9.262, 14.373], [4.771, 6.792, 15.436], [0.123, 10.328, 15.69], [6.329, 3.763, 16.169], [1.807, 6.139, 15.671], [0.539, 7.164, 12.088], [7.828, 3.365, 13.908], [2.386, 6.16, 13.67], [10.053, 1.677, 11.984], [3.041, 0.859, 19.771], [8.691, 7.409, 15.746]]}, "notes_on_the_results": {"known_limit": "Where our DFT code holds a lanthanide's 4f shell in the core, it uses pslibrary's PAW files with an added f projector. That projector was set by agreement with VASP, so a repeat in VASP isn't wholly independent. "}, "run_times": ["melt and quench of 2 cells with the learned potential PET-MAD, 64 runs (167 atoms): 2,082 to 5,155 s each on 4 vCPUs (AMD EPYC, Intel Xeon).", "r²SCAN relaxation in our DFT code, 128 runs (167 atoms): 120 to 1,335 s each on 16 vCPUs (AMD EPYC, Intel Xeon).", "HSE06 single point in our DFT code, 4 runs (167 atoms): 457 to 1,070 s each on 16 vCPUs (AMD EPYC, Intel Xeon)."]}